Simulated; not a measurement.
{"formula": "Ca2Rh5Ga2Sb", "space_group": "P4/mbm", "property": "optical response and colour of a metal", "method": {"name": "r²SCAN", "program": "dft", "known_error": "In our tests on 21 metals, its reflectance near 633 nm missed the measured one by 4 percentage points in the median, but by 19 to 28 in copper, TiN and AuAl₂, and in an earlier test by 38 in VN."}, "notes": ["The spectrum is that of independent particles, without local fields or spin–orbit coupling. The free electrons' damping isn't calculated, but taken as 0.1 eV. The transitions between bands are smeared by 0.1 eV, and their lifetimes, which would smooth peaks and dips, are left out.", "A reflectance is a flat surface's at normal incidence, and the colour is that of its mirror reflection in daylight. They and ε are means over polarisations. The film is free-standing and has that mean ε, and the sunlight is AM1.5G. The sphere is far smaller than the wavelength, and a value for a range is a mean over photon energy.", "The lowest plasmon is taken as the first energy at which ε₁ rises through zero with an ε₂ under 2, or under 5 if that zero is sharp. The strongest peak of energy loss can lie far higher. Over 8 eV ε₁ often grazes zero, so the plasmon can be many eV wide, and another zero could have counted. Its energy hasn't been tested against measurement."], "values": {"unscreened_plasma_energy_of_free_electrons_eV": 3.55, "least_unscreened_plasma_energy_over_polarisations_eV": 2.49, "polarisation_of_plasmon_and_onset": "along c", "lowest_plasmon_eV": 12.74, "interband_onset_eV": null, "reflectance_percent": {"450 nm": 42, "550 nm": 53, "633 nm": 59, "650 nm": 60}, "permittivity_at_633_nm": {"ε1": -4.6, "ε2": 18}, "interband_ε2": {"0.5 eV": 43, "0.75 eV": 22, "1 eV": 23, "1.25 eV": 27, "1.5 eV": 26, "2 eV": 17, "3 eV": 11, "5 eV": 9.6}, "plasmonic_quality_−ε1/ε2_at_633_nm": 0.25, "colour_CIELAB": {"L*": 78, "a*": 2, "b*": 11, "C*": 11}, "sunlight_absorbed_by_an_opaque_piece_percent": 45, "daylight_through_a_10_nm_film_percent": 31, "width_of_hyperbolic_range_eV": 0.0, "absorption_of_a_small_sphere_in_water_um2_per_um3": {"400 to 700 nm": 20, "700 to 1350 nm": 4.9}, "mean_interband_ε2_from_800_to_2500_nm": 26}, "structure": {"cell": {"a": 9.858, "c": 3.497}, "sites": [["Ca", "4g", 0.1739, 0.6739, 0], ["Rh", "2c", 0, 0.5, 0.5], ["Rh", "8j", 0.067, 0.2056, 0.5], ["Ga", "4g", 0.3757, 0.8757, 0], ["Sb", "2a", 0, 0, 0]], "relaxed_in": "r²SCAN", "starting_structure": "a calculated one from the Alexandria database"}, "ground_state": {"method": "r²SCAN", "program": "dft", "energy_above_hull_meV_per_atom": 25, "magnetic_order": "none"}, "notes_on_the_results": {"notes": ["The free electrons' plasma energy is 3.55 eV (2.5 across c and 5.0 along c). The plasmon is given for light polarised along c, where the crystal conducts best. That polarisation's ε₁ first rises through zero at 0.93 eV, but with an ε₂ of 20 that is too damped to count as a plasmon. The lowest zero that is sharp, or has little loss, is the plasmon at 12.74 eV.", "Up to 8 eV, the mean ε₂ of the transitions between bands has local peaks of 30 at 1.2 eV and 9.8 at 5.2 eV. For light polarised along c, the ε₂ of the transitions between bands is already over 1 at 0.3 eV, the lowest energy that is looked at, so no onset is given. A clear window, in which it stays under 1 just above the plasmon, is looked for only where the plasmon lies under 5 eV.", "At 633 nm, by axis, ε is −1.4 + 20i across c and −11 + 14i along c. Depending on the polarisation, it reflects 55% across c and 67% along c, a contrast of 12 points.", "The absorption of a small sphere of it in water has no strong, clear peak between 0.5 and 5 eV, but rises to 44 μm² per μm³ by 5 eV. The sphere's plasmon needs ε₁ near −3.5 and a small ε₂.", "From 1.14 eV to 1.86 eV, ε₁ is negative for one polarisation and positive for another, and that is the widest of several such stretches. But to count as hyperbolic it has to be larger in size than ε₂ in both, and no such range is 0.05 eV wide. Within that stretch it comes nearest at 1.32 eV, where ε is 7.1 + 21i across c and −10 + 31i along c."]}, "run_times": {"this_property": ["r²SCAN single point with independent-particle optics (20 atoms, 224 k-points, 112-point k-mesh for the optics, 321 bands, k·p interpolation between the k-points): 8.2 min on 4 vCPUs (Intel Xeon)."]}}